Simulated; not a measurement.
{"formula": "FeSn2", "space_group": "C2/m", "property": "magnetic moments under pressure", "method": {"name": "r²SCAN, from cells of slightly less and more volume with the shape and atoms relaxed, at 0 K", "program": "dft", "known_error": "In our tests of r²SCAN on three strongly magnetic metals, the net moment's fall with pressure was within 12% of the measured one in two of them, but three times too small in YFe₂, and in 29 crystals whose d ln m/d ln V was 1 or more, another meta-GGA found no magnetic order in half, and typically differed by a factor of two in the rest."}, "notes": ["The values leave out spin–orbit coupling.", "The remaining notes are on the crystal's structure and ground state.", "r²SCAN puts the magnetic metals Cr, Fe and Co too low in energy beside many of their compounds, so one that has been made can seem unstable, most of all where that element is among its competing phases. r²SCAN puts grey tin, the reference for Sn, about 0.1 eV per atom too far below white tin, the metal (against the real difference in Mehl et al., arXiv:2010.07168). So a metal's formation energy can be about 0.1 eV too high for each Sn atom, as our fit to measured intermetallics also finds, with a wide scatter. That changes its energy above the hull only where elemental Sn is a competing phase.", "r²SCAN can give a metal moments that are too large, or that the real one lacks, and can choose the wrong order."], "caution": "The crystal's structure or ground state is in some doubt; see the notes after the results.", "values": {"log_moment_slope_with_log_volume": 0.63, "hydrostatic_bulk_modulus_GPa": 54.3}, "structure": {"cell": {"a": 12.74, "b": 4.055, "c": 5.127, "beta": 104.76}, "sites": [["Fe", "4i", 0.2184, 0, 0.3733], ["Sn", "4i", 0.1643, 0, 0.8366], ["Sn", "4i", 0.4308, 0, 0.7009]], "relaxed_in": "r²SCAN", "starting_structure": "a calculated one from the Alexandria database"}, "ground_state": {"method": "r²SCAN", "program": "dft", "energy_above_hull_meV_per_atom": 196, "magnetic_order": "ferromagnetic", "kind_of_order_is_decided_in_this_method": false}, "notes_on_the_results": {"notes": ["With 2% less and more volume (steps of 0.02 in ln V), and the shape and atoms relaxed, in the same magnetic order, the pressure changes by +1.15 and −1.02 GPa, which is a bulk modulus of 54.3 GPa. Each 1% of volume changes a by 0.51%, b by 0.41% and c by 0.09%, and the angles too.", "The integral of the spin density's size, which is 0.99 μB per atom, changes by −1.31% when squeezed and by +1.22% when stretched, so d ln m/d ln V is 0.63. The net moment changes by −0.028 and +0.022 μB per formula unit.", "The remaining notes are on the crystal's structure and ground state.", "Another structure of this formula, a measured one (COD 8102963) in space group I4/mcm, lies 71 meV per atom below the crystal.", "The magnetic order is undecided, since the lowest states are too close to rank with confidence."]}, "run_times": {"this_property": ["r²SCAN relaxation in a fixed cell, 7 runs (6 atoms, 768 k-points, spin-polarised): from 19 s (2 steps) to 73 s (4 steps) on 16 vCPUs, summing to 4.8 min."]}}